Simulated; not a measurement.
{"fragment": "CH3N(CH2)CH2CH2N(CH3)CH3", "formula": "C6H15N2", "face": "NiSi(111)", "about": "Part of a network of reactions for the thermal atomic layer deposition of NiSi on itself. The slab was cut from the crystal at rev-vdW-DF2's lattice (a = 5.156, b = 3.364, c = 5.600 Å), and is 8.2 Å thick, with its lowest 57% of atoms held and Ni and Si outermost. In rev-vdW-DF2 it had the lowest surface energy, by only 1 to 3%, of 39 endings of 9 low-index faces that aren't polar, each in its smallest cell, at chemical potentials midway between those of the film's equilibria with its two neighbouring solids. In rev-vdW-DF2's tests of this slab with Cl, CO and an adatom, a finer k-mesh than the energies' moved an energy of adsorption by up to 0.01 eV (0.8%), a wider cell (where the site was the same) by 0.009 eV (0.7%), and more held layers by 0.03 eV (2.3%), where the percentages are of those energies' mean size.", "method": "Plane-wave PAW DFT. rev-vdW-DF2 made the structures and vibrations, from starts that learned potentials proposed, and r²SCAN+rVV10, optB88-vdW and RPBE are single points on those structures. optB88-vdW is close kin to rev-vdW-DF2, so their agreement shows little, and RPBE has no dispersion, so it binds large fragments too weakly. A star marks what is adsorbed. Each fragment is alone in its cell on a clean face, where a film that grows is crowded and rough. Energies are electronic, with no zero-point energy unless they say so. The slab is Ni42Si48, with its lowest 51 atoms held, in a cell of 1.16 nm² by 25 Å, with a dipole correction. Its k-mesh is 2×2 shifted for structures and 3×3 shifted for energies, which are extrapolated from a Gaussian smearing of 0.2 eV. Each energy had a search for lower electronic states. rev-vdW-DF2's also tested for a magnet, and the other methods have spin only where it found one. Free molecules and solids were relaxed in rev-vdW-DF2 too, in cells and meshes of their own, and each method has one cutoff for them and the slab. Atoms count as bonded within 1.22 times the sum of their covalent radii plus 0.1 Å, and hollows of different stacking aren't told apart. Wavenumbers are with the slab held still, so by the reduced mass the stretch of a bond to one of its atoms is too low, by up to about half where that atom is much the lighter.", "search": "The learned potential PET-MAD relaxed 112 starts, which were made by docking it at random sites. It then tried 96 changes to the lowest. Another learned potential relaxed 144 more starts. DFT relaxed 6 of the proposed structures.", "known_errors": ["Against 9 binding energies of H, O and small molecules on Ru, Rh and Ir, derived from measurements, the mean absolute error was 0.33 eV (29% of the mean size) in rev-vdW-DF2, 0.49 (43%) in r²SCAN+rVV10, 0.33 (29%) in optB88-vdW and 0.29 (25%) in RPBE. In rev-vdW-DF2, all of them were too strong. RPBE's error is mostly that of NH₃ and two alkanes, which it binds too weakly or not at all. In rev-vdW-DF2, 7 differences between them of over 0.2 eV (0.61 on average) were 25% off, and 100% had the right sign. So rev-vdW-DF2 missed our pass mark (0.2 eV and 25%, with differences under 50% off and 85% right in sign). Trends between faces are barely tested. No measured case had a halogen, a precursor or a large ligand, or was on Mo or a compound.", "A random 75 early fragments were searched again, about three times as hard and from another seed. In rev-vdW-DF2 that found a state over 0.1 eV lower (3% of a mean formation energy) in 6 of them, by at most 0.8 eV. The larger ones among them had had about 50 to 65 starts on PET-MAD, where later ones have 112."], "formation_energy_eV": {"reaction": "6 CH4(g) + 2 NH3(g) → CH3N(CH2)CH2CH2N(CH3)CH3* + 7.5 H2(g)", "rev-vdW-DF2": 4.26, "r²SCAN+rVV10": 4.75, "optB88-vdW": 4.18, "RPBE": 7.53, "range": "3.35 eV, 65% of their mean size (0.57 eV without RPBE)", "signs": "agree"}, "in_rev-vdW-DF2": {"bonded": "C to 1 Si; N to 1 Si (×2)", "bonds_to_the_slab_Å": {"C1–Si(s)": [1.97], "N4–Si(s)": [2.19], "N15–Si(s)": [2.13]}, "own_bonds_Å": {"C1–N4": 1.51, "N4–C5": 1.48, "N4–C9": 1.49, "C9–C12": 1.53, "C12–N15": 1.5, "N15–C16": 1.48, "N15–C20": 1.49}, "bader_charge_e": -0.69, "bader_charges_e": {"C1": -0.33, "N4": -1.02, "C5": 0.28, "C9": 0.28, "C12": 0.27, "N15": -1.07, "C16": 0.27, "C20": 0.26}, "work_function_eV": {"clean": 4.92, "with_it": 3.08}, "largest_move_of_a_slab_atom_Å": 0.35, "poses_and_their_eV_above_it_on_the_structures_mesh": [["C to 1 Si; N to 1 Si (×2)", 0.0], ["C to 1 Si; N to 1 Si (×2)", 0.09], ["C to 1 Si; N to 1 Si", 0.11], ["C to 1 Si; N to 1 Si", 0.16], ["C to 1 Si; N to 1 Ni; N to 1 Si", 0.24], ["C to 1 Si; N to 1 Si (×2)", 0.24]], "structure_Å": "C1 0.00 0.00 1.67; H2 -0.15 1.06 1.94; H3 0.71 -0.43 2.40; N4 -1.31 -0.73 1.79; C5 -1.08 -2.04 2.43; H6 -1.96 -2.69 2.33; H7 -0.82 -1.90 3.49; H8 -0.24 -2.55 1.92; C9 -2.27 0.08 2.60; H10 -1.79 0.29 3.57; H11 -2.39 1.03 2.06; C12 -3.62 -0.60 2.84; H13 -3.60 -1.66 2.55; H14 -3.87 -0.55 3.91; N15 -4.79 -0.02 2.11; C16 -5.01 1.40 2.51; H17 -5.14 1.45 3.61; H18 -4.16 2.02 2.21; H19 -5.91 1.78 2.01; C20 -5.99 -0.79 2.54; H21 -5.89 -1.83 2.22; H22 -6.88 -0.35 2.07; H23 -6.08 -0.74 3.64; Si(s) 0.84 -0.08 -0.11; Si(s) -2.05 -0.95 -0.27; Si(s) -4.44 -0.26 0.02"}, "run_times": ["a search for a fragment's poses with the learned potential PET-MAD (113 atoms): 1,078 s on 16 vCPUs (Intel Xeon).", "relaxations with a learned potential, and not DFT (113 atoms): 36 s on one shared H100.", "rev-vdW-DF2 relaxation of a slab, 7 runs (90 to 113 atoms): 40 to 415 s each on 16 vCPUs (AMD EPYC, Intel Xeon).", "rev-vdW-DF2 single point on a slab, with a search for lower electronic states, 3 runs (90 to 113 atoms): 27 to 501 s each on 16 vCPUs (AMD EPYC).", "r²SCAN+rVV10 single point on a slab, with a search for lower electronic states, 2 runs (90 to 113 atoms): 126 to 321 s each on 16 vCPUs (AMD EPYC).", "optB88-vdW single point on a slab, with a search for lower electronic states, 2 runs (90 to 113 atoms): 44 to 94 s each on 16 vCPUs (AMD EPYC).", "RPBE single point on a slab, with a search for lower electronic states, 2 runs (90 to 113 atoms): 29 to 67 s each on 16 vCPUs (AMD EPYC).", "rev-vdW-DF2 force constants of an adsorbate by finite differences in the DFT code, 4 runs (113 atoms): 482 to 1,142 s each on 16 vCPUs (AMD EPYC)."]}